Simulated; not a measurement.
{"formula": "MgCo4B4", "space_group": "P4_2/nmc", "property": "Bader charges", "method": {"name": "r²SCAN, with Bader's analysis of the density", "program": "our DFT code", "known_error": "In our tests on over 100 crystals, our DFT code's and VASP's mean charges of an element differed by 0.01 e in the median, and by about 0.3 e at most, in perchlorates, where our DFT code's match a calculation with all the electrons."}, "notes": ["A Bader charge is not an oxidation state: in a salt it's usually smaller, and in an alloy it also counts how the atoms share the space.", "Our own script averages the atoms' charges, and gives any maximum of the density on a bond between two like atoms of a non-metal or metalloid to those atoms.", "Electrons between the atoms, as in an electride, count as an atom's unless the density has a maximum there.", "The remaining notes are on the crystal's structure and ground state.", "r²SCAN puts the magnetic metals Cr, Fe and Co too low in energy beside many of their compounds, so one that has been made can seem unstable, most of all where that element is among its competing phases."], "structure": {"origin_choice": 2, "cell": {"a": 4.931, "c": 6.65}, "sites": [["Mg", "2a", 0.75, 0.25, 0.75], ["Co", "8g", 0.25, 0.5054, 0.6069], ["B", "8g", 0.25, 0.0714, 0.9044]], "relaxed_in": "r²SCAN", "starting_structure": "a calculated one from the Alexandria database"}, "values": {"mean_charges_e": {"Mg": 1.69, "Co": -0.07, "B": -0.36}, "mean_basin_volumes_Å3": {"Mg": 5.2, "Co": 10.6, "B": 8.3}}, "ground_state": {"method": "r²SCAN", "program": "our DFT code", "energy_above_hull_meV_per_atom": 48, "magnetic_order": "none"}, "run_times": {"this_property": ["Our DFT code, r²SCAN single point with Bader charges (18 atoms, 500 k-points): 62 s on 4 vCPUs (AMD EPYC)."]}}